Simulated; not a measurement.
{"formula": "SrNiF5", "space_group": "P2_12_12_1", "property": "magnetic ordering temperature, exchange couplings and magnons", "method": {"name": "r²SCAN+U (U = 2.4 eV on Ni) fit to collinear orders' energies, with a classical Monte Carlo", "program": "The DFT code and UppASD 6.0.2", "known_error": "On oxides and fluorides with a U it was mostly too low, and came within a quarter of the measured ordering temperature for 7 of 9 in our first test but only 1 of 11 in a second, where it gave 0.1 to 2 times the measured one, and it was far too high for a ferromagnetic iodide."}, "notes": ["The couplings are from the energies of collinear orders, with the relaxed crystal held. 15 runs were made, in cells of up to 56 atoms. The k-meshes have 16 to 32 points.", "The Curie–Weiss temperature is much rougher than an ordering temperature, and can have the wrong sign where couplings compete.", "A coupling's neighbours are the number of such pairs that an atom of its first site has, on average.", "With the same couplings, quantum spins S would have mean-field and Curie–Weiss temperatures (S + 1)/S times as large as these classical ones.", "With a U the couplings and magnons may still be too strong. Classical spins order too low, which can hide that in the temperature.", "The remaining notes are on the crystal's structure and ground state.", "In our tests on five chlorides and bromides, the gap in r²SCAN with a U was up to 1.5 eV too narrow. We have tested no fluoride, whose gap may be several eV too narrow.", "r²SCAN+U can choose the wrong magnetic order, or give one to a crystal that really has none."], "values": {"curie_temperature_K": 21, "mean_field_temperature_K": 41, "curie_weiss_temperature_K": 41, "model_keeps_the_order": true, "magnon_bandwidth_meV": 40, "spin_wave_stiffness_meV_Å2": 42, "exchange_stiffness_pJ_per_m": 0.19, "mean_spins_with_what_they_induce_μB": {"Ni": 1.0}, "chief_couplings": [{"pair": "Ni–Ni", "distance_Å": 3.58, "neighbours": 2, "J_meV": 4.2}, {"pair": "Ni–Ni", "distance_Å": 4.82, "neighbours": 2, "J_meV": 0.12}, {"pair": "Ni–Ni", "distance_Å": 5.39, "neighbours": 2, "J_meV": 0.7}, {"pair": "Ni–Ni", "distance_Å": 5.47, "neighbours": 2, "J_meV": 0.13}, {"pair": "Ni–Ni", "distance_Å": 6.05, "neighbours": 2, "J_meV": 0.14}]}, "structure": {"cell": {"a": 4.819, "b": 5.472, "c": 13.24}, "sites": [["Sr", "4a", 0.2572, 0.1391, 0.339], ["Ni", "4a", 0.1686, 0.8749, 0.5859], ["F", "4a", 0.0111, 0.1222, 0.5188], ["F", "4a", 0.1106, 0.3782, 0.8222], ["F", "4a", 0.0533, 0.1231, 0.9917], ["F", "4a", 0.1483, 0.8978, 0.1774], ["F", "4a", 0.1891, 0.3774, 0.1564]], "relaxed_in": "r²SCAN+U (U = 2.4 eV on Ni)", "starting_structure": "a guess, made by putting other elements into another crystal's structure, and relaxing or resizing it with learned potentials"}, "ground_state": {"method": "r²SCAN+U", "program": "dft", "energy_above_hull_meV_per_atom": 0, "magnetic_order": "ferromagnetic"}, "notes_on_the_results": {"notes": ["They are fitted to E = −Σ J e·e over pairs of unit vectors, so a positive J favours parallel spins. There are 7 couplings, out to 6.8 Å, which take in those of longer bonds. Of the couplings, 2 are too small to tell from none, and taken as none. The fit misses the energies by 0.03 meV per spin, where those energies span 10 meV per spin.", "All of one atom's couplings add up to: Ni +10.6 meV.", "In the model this order is stable against every small turn, so no spiral, canting or other order lies lower.", "The magnons are from linear spin-wave theory without anisotropy. Their stiffness is the geometric mean of three principal values that run from 20 to 61 meV Å²."]}, "run_times": {"this_property": ["r²SCAN+U single point, 14 runs (spin-polarised): from 15 s (28 atoms, 32 k-points) to 1.7 min (56 atoms, 16 k-points) on 16 vCPUs, summing to 12 min.", "r²SCAN+U single point (28 atoms, 32 k-points, spin-polarised): 62 s on 4 vCPUs (Intel Xeon).", "UppASD, classical Heisenberg Monte Carlo temperature scan with the model's ground state and spin waves (4 spins and 20 couplings per cell, supercells of some thousands of spins): 18 s on 16 vCPUs (AMD EPYC).", "Together these used 3.5 vCPU-hours."]}}